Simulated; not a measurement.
{"formula": "Ac3O4I", "space_group": "P4/mmm", "property": "electric field gradients and quadrupole couplings", "method": {"name": "r²SCAN", "program": "dft", "known_error": "In our tests on 74 crystals, 83 quadrupole couplings of various elements lay typically 10% from the measured ones, and within 25% four times in five, though small ones can be far off."}, "notes": ["The gradients are for atoms at rest. Vzz is the tensor's principal value of largest size. A coupling is the size of eQVzz/h, for the isotope's tabulated quadrupole moment Q (Stone, IAEA, INDC(NDS)-0833, 2021). A site's number counts its element's sites in the structure's order.", "Spin–orbit coupling is left out, which can move the gradients at and beside I. In our tests it moved some heavy elements' by next to nothing, and Bi's in Bi₂Se₃ by over half.", "We haven't compared a gradient at Ac1 and Ac2 with measurement, so the known error doesn't cover it.", "The remaining notes are on the crystal's structure and ground state.", "The gap in r²SCAN is typically 20 to 30% too narrow, by our tests."], "values": {"sites": {"Ac1": {"Vzz_1e21_V_per_m2": -4.22, "asymmetry": 0.0}, "Ac2": {"Vzz_1e21_V_per_m2": 45.4, "asymmetry": 0.0}, "O": {"Vzz_1e21_V_per_m2": -0.87, "asymmetry": 0.1, "isotope": "17O", "quadrupole_coupling_size_MHz": 0.538, "highest_NQR_line_MHz": 0.161}, "I": {"Vzz_1e21_V_per_m2": -2.57, "asymmetry": 0.0, "Vzz_axis": "along c", "isotope": "127I", "quadrupole_coupling_size_MHz": 42.7, "highest_NQR_line_MHz": 12.8}}}, "structure": {"cell": {"a": 4.274, "c": 10.173}, "sites": [["Ac", "1a", 0, 0, 0], ["Ac", "2h", 0.5, 0.5, 0.2568], ["O", "4i", 0, 0.5, 0.1515], ["I", "1b", 0, 0, 0.5]], "relaxed_in": "r²SCAN", "starting_structure": "a calculated one from the Alexandria database"}, "ground_state": {"method": "r²SCAN", "program": "dft", "energy_above_hull_meV_per_atom": 0, "magnetic_order": "none"}, "notes_on_the_results": {"notes": ["By Löwdin's projections, I's p orbital along the axis of Vzz holds 1.75 electrons, and the two across it 1.77 each on average. These counts move charge from anions to cations, so they compare only between sites with like neighbours, and to about 0.03 electron. In our tests an imbalance of under 0.2 electron followed the gradient poorly."]}, "run_times": {"this_property": ["r²SCAN single point with electric field gradients (8 atoms, 196 k-points): 12 s on 4 vCPUs (Intel Xeon).", "r²SCAN single point (8 atoms, 196 k-points): 20 s on 4 vCPUs (Intel Xeon).", "Together these used 2.1 vCPU-minutes."]}}